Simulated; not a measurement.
{"series": "The residual resistivity of NiAl (CsCl type) as it loses its order", "what_changes": "the long-range chemical order, and lastly the lattice", "about": "These values are gathered from the members' own records, and the series may have further members that aren't given here. A pair of members is compared in the methods that have both. The methods disagree on it if two put it in opposite orders, each by more than any stated margin, and it's otherwise too close to tell if one is within that margin. Signs are counted likewise. A percentage is null where the mean size is within the margin. Agreement between methods doesn't show that they're right.", "quantities": [{"quantity": "the residual resistivity, in µΩ·cm", "methods_and_checks": [{"for": ["an order of 0.91", "an order of 0.75", "an order of 0.51", "an order of 0.00"], "about": "The Kubo–Greenwood formula on plane-wave DFT in VASP, with our own extrapolation from an added scattering rate η to none, in three random supercells of about 200 sites, with their atoms at rest after relaxations by a learned potential and then PBEsol. The cells' scatter leaves a value unsure by several per cent or more, in all the methods alike, so close members' order is unsure. We didn't calculate whether a crystal would hold so much disorder. We compared about 680 of our results with about 3 defects for each 100 sites, in PBEsol, with the dilute limit by another method and program, which they needn't match exactly. In hosts with ample carriers, about 530 defects with no spin gave a median of 0.99 times that limit, with four fifths between 0.78 and 1.22 times, and all between 0.3 and 2.5. Another 70 weak scatterers, whose limit is under 5 µΩ·cm, gave 0.8 to 2.3 times, and 34 that were run with spin 0.2 to 1.9. In semimetals and other hosts with few carriers, 46 gave 0.1 to 3.3 times. That leaves out the cases that we call unresolved and ten whose guests lay in another place, and no larger amount was compared. The functionals share these errors, so their spread is no bound on them. This method narrowly passed its lab check on crystals. r²SCAN (or PBEsol, for three with moments) was off by a factor of 1.32 on average, where our limit for passing is 1.35, against the measured residual resistivities of 21 crystals with 2 to 26% of vacancies or solutes. It gave 0.6 to 1.3 times the measured value, but 3.5 times for one nitride whose perfect crystal is unstable. It put in the right order all ten pairs that differ only in amount, and whose measured values differ by over 20%. None had interstitials or exchanged atoms, and none was of NiAl, TiN, Ru, Mo, Rh or Ir."}, {"for": ["amorphous"], "about": "The Kubo–Greenwood formula on plane-wave DFT in VASP, with our own extrapolation from an added scattering rate η to none, in three glasses of about 140 atoms that a learned potential quenched, with their atoms at rest after relaxations by a learned potential and then PBEsol. The cells' scatter leaves a value unsure by several per cent or more, in all the methods alike, so close members' order is unsure. We haven't tested the size of the glass's cell, or the speed of its quench. This method missed its lab check on glasses. r²SCAN (or PBEsol, for one with moments) was off by a factor of 1.5 on average, where our limit for passing is 1.35, against the measured resistivities of 14 amorphous alloys of transition metals with Si, Al or N. It was too low for 12 of them, and sevenfold too low for the richest in Si. It also put two of Ti with Si in the wrong order, among three pairs that differ only in composition. All were of two elements, only one had N, and none had Cu, Ru, Rh, Ir, B, C, O or two transition metals."}], "members": [{"member": "an order of 0.91", "r²SCAN": 16.3, "PBEsol": 15.6, "LDA": 15.2}, {"member": "an order of 0.75", "r²SCAN": 38.1, "PBEsol": 36.3, "LDA": 35.4}, {"member": "an order of 0.51", "note": "A cell changed its shape by 8%, which a film's surroundings might not allow. So it may no longer have the named structure.", "r²SCAN": 73.4, "PBEsol": 69.9, "LDA": 68.3}, {"member": "an order of 0.00", "note": "In the relaxation up to 49% of a cell's atoms on sites moved by over 0.6 Å, so the lattice has partly rebuilt itself, and the name says only how it began. A cell changed its shape by 11%, which a film's surroundings might not allow.", "r²SCAN": 93.8, "PBEsol": 88.8, "LDA": 86.5}, {"member": "amorphous", "r²SCAN": 95.2, "PBEsol": 89.7, "LDA": 86.8}], "agreement": {"margin": 2.0, "all methods": {"on_each_member's_sign": {"agree": 5, "disagree": 0}, "on_each_pair's_order": {"agree": 9, "disagree": 0, "too_close_to_tell": 1}}, "PBEsol against r²SCAN": {"on_each_member's_sign": {"agree": 5, "disagree": 0}, "on_each_pair's_order": {"agree": 9, "disagree": 0, "too_close_to_tell": 1}, "mean_difference": -3.3, "mean_absolute_difference_as_percent_of_the_mean_size": 5.2, "mean_absolute_difference_in_changes_between_members_as_percent_of_their_mean_size": 6.0}, "LDA against r²SCAN": {"on_each_member's_sign": {"agree": 5, "disagree": 0}, "on_each_pair's_order": {"agree": 9, "disagree": 0, "too_close_to_tell": 1}, "mean_difference": -4.92, "mean_absolute_difference_as_percent_of_the_mean_size": 7.8, "mean_absolute_difference_in_changes_between_members_as_percent_of_their_mean_size": 9.0}}}]}